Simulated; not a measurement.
{"material": "amorphous Al₄₄Zn₃₀Hf₂₆ oxide", "family": "optical oxide films and glasses", "design": {"base": "Al", "second": "Zn", "second_percent": 30, "third": "Hf", "third_percent": 26, "fourth": null, "fourth_percent": 0}, "nominal_atomic_percent": {"Al": 17.74, "Hf": 10.48, "O": 59.68, "Zn": 12.1}, "method": "One cell of this glass, which learned potentials quenched from the melt and DFT then relaxed. One cell's values scatter about the glass's. Springs kept the hot anions from pairing. So fast a quench leaves more disorder than a real glass has, and the composition may really crystallise or unmix. VASP then calculated the cells in r²SCAN+rVV10 at one k-point, without spin. A cell counts as relaxed if no force is over 0.15 eV/Å. A learned potential proposes how the ions follow a strain or a field, and directions in which it slides are pinned. That can leave one cell's modulus a fifth too high. The moduli are Voigt's averages, an upper bound. Neighbours are counted within 1.32 times the cation's usual distance to its three nearest anions, and their means are over the cations. The mean bond length averages each kind of bond's median. The formation energy is from the elements' crystals and molecules, whose runs had their own cutoff and k-meshes, with no correction. The electrons' responses are plain r²SCAN's. The spectrum is of independent electrons on a finer mesh, with the empty bands raised by HSE06's shift. Tauc's line is fitted where α is 30,000 to 200,000 per cm, and no gap is given where it ends well below the cells' lowest transitions. The index is at 633 nm, from ε∞ in a finite field, with that spectrum's dispersion.", "check_against_measurements": {"summary": "Against measurements on dense films and bulk glasses of oxides and oxynitrides, this method's mean error, and its root-mean-square error in a change, were: density 1% low and 5% (45 cases); Young's modulus 18% low and 21% (29 cases); index 1% high and 3% (34 cases); dielectric constant κ 3% low and 37% (76 cases); Tauc gap 13% low and 23% (31 cases, and 1 with no value). Over amorphous materials of all sorts, they were 1% high and 2% for 50 bond lengths, and 1% high and 13% for 53 coordination numbers. No formation energy or thermal conductivity was compared.", "properties": {"density": {"bar": "met", "least_change_taken_as_resolved": "12%"}, "Young's modulus": {"bar": "missed, with an error in a change of 21% (23% among films), against a bar of 11% and 64% for predicting no change", "least_change_taken_as_resolved": "26%"}, "refractive index": {"bar": "missed, with an error in a change of 4.1% among films, against a bar of 3.5% and 19% for predicting no change", "least_change_taken_as_resolved": "7%"}, "dielectric constant κ": {"bar": "missed, with an error in a change of 37% (45% among films), against a bar of 15% and 90% for predicting no change", "least_change_taken_as_resolved": "57%"}, "Tauc gap": {"bar": "missed, with an error in a change of 23%, against a bar of 9% and 39% for predicting no change", "least_change_taken_as_resolved": "26%"}, "mean bond length": {"bar": "missed, with an error in a change of 2.7% among films, against a bar of 2% and 22% for predicting no change", "least_change_taken_as_resolved": "4%"}, "mean coordination number": {"bar": "missed, with an error in a change of 13% (15% among films), against a bar of 10% and 69% for predicting no change", "least_change_taken_as_resolved": "17%"}}}, "atoms_in_the_cell": {"Al": 18, "Hf": 11, "O": 61, "Zn": 12}, "density_g_per_cm3": 5.596, "youngs_modulus_gpa": 127.865, "mean_coordination": 4.829, "mean_bond_length_angstrom": 1.945, "formation_energy_ev_per_atom": -2.973, "bulk_modulus_gpa": 117.78, "shear_modulus_gpa": 48.468, "failures": [], "structure_from_the_learned_potential": {"cubic_cell_side_angstrom": 10.777, "positions_angstrom": {"Al": [[6.462, 8.65, 3.311], [1.64, 10.016, 9.163], [4.74, 4.977, 4.334], [2.355, 0.887, 6.354], [8.439, 7.6, 5.21], [8.148, 1.484, 7.722], [1.391, 3.062, 0.35], [3.707, 7.405, 2.545], [1.956, 4.021, 5.887], [10.441, 10.539, 7.625], [4.864, 9.816, 9.134], [8.166, 0.118, 1.666], [5.2, 2.107, 5.961], [6.313, 1.726, 10.601], [0.939, 7.482, 1.351], [2.513, 6.382, 7.582], [10.18, 5.776, 6.155], [10.37, 2.805, 7.074]], "Hf": [[9.883, 0.139, 4.625], [5.324, 4.742, 1.22], [3.092, 2.442, 3.221], [7.965, 6.89, 8.423], [4.149, 8.337, 5.966], [3.657, 7.353, 10.013], [1.108, 8.408, 4.841], [0.466, 5.037, 2.967], [0.008, 5.549, 9.298], [6.961, 9.946, 6.341], [0.437, 0.057, 1.548]], "O": [[4.847, 1.687, 4.259], [1.692, 3.699, 2.053], [3.178, 4.008, 4.585], [8.571, 10.506, 7.462], [1.405, 2.579, 6.762], [0.12, 1.969, 0.844], [10.041, 1.487, 8.277], [2.092, 7.323, 6.212], [2.593, 0.718, 2.141], [6.15, 3.479, 10.594], [8.481, 3.224, 7.412], [8.786, 5.266, 9.729], [3.836, 1.721, 6.99], [0.025, 4.575, 7.336], [6.173, 4.274, 3.35], [4.097, 7.092, 7.884], [2.679, 7.655, 1.06], [2.828, 2.576, 10.24], [9.802, 1.754, 5.694], [1.778, 6.628, 9.137], [0.558, 3.802, 9.802], [5.544, 3.871, 5.895], [0.094, 6.108, 0.629], [4.778, 6.437, 5.367], [2.872, 9.943, 5.766], [8.351, 9.589, 4.823], [0.601, 4.813, 4.955], [5.196, 8.192, 2.195], [5.673, 9.237, 4.834], [0.093, 9.806, 6.015], [0.995, 6.961, 3.056], [8.082, 7.948, 10.061], [0.708, 9.971, 3.509], [7.44, 7.292, 3.825], [1.657, 10.729, 10.719], [2.085, 1.376, 4.631], [1.495, 0.288, 7.791], [6.948, 5.991, 1.23], [7.643, 1.731, 9.429], [6.946, 1.365, 1.454], [4.115, 5.708, 2.749], [5.289, 9.561, 7.428], [9.355, 4.856, 2.589], [0.019, 8.885, 1.087], [9.444, 0.635, 2.759], [4.298, 5.631, 10.598], [2.906, 4.715, 7.243], [9.818, 6.729, 7.77], [8.515, 5.608, 5.512], [7.543, 7.966, 6.74], [3.092, 8.337, 3.929], [5.08, 0.534, 10.087], [0.035, 9.343, 8.877], [3.184, 9.264, 9.152], [5.377, 8.402, 10.063], [10.207, 7.333, 5.188], [6.671, 5.381, 8.051], [9.264, 10.776, 0.303], [4.468, 2.912, 1.818], [6.672, 1.239, 6.561], [7.404, 9.406, 2.026]], "Zn": [[3.369, 0.907, 0.287], [2.76, 2.771, 8.366], [6.653, 7.974, 0.721], [2.846, 10.401, 3.775], [9.668, 1.673, 10.161], [7.378, 4.325, 6.31], [7.451, 3.907, 9.204], [4.966, 5.412, 7.138], [8.807, 5.674, 0.86], [6.082, 2.309, 2.891], [7.7, 5.447, 3.427], [9.591, 9.033, 10.303]]}}, "structure_relaxed_by_dft": {"cubic_cell_side_angstrom": 10.77, "positions_angstrom": {"Al": [[6.473, 8.662, 3.312], [1.64, 10.013, 9.153], [4.737, 4.973, 4.33], [2.347, 0.889, 6.344], [8.434, 7.584, 5.218], [8.145, 1.48, 7.712], [1.384, 3.067, 0.349], [3.714, 7.4, 2.542], [1.961, 4.017, 5.873], [10.436, 10.528, 7.614], [4.862, 9.806, 9.127], [8.174, 0.131, 1.657], [5.192, 2.102, 5.961], [6.317, 1.725, 10.592], [0.941, 7.475, 1.357], [2.504, 6.378, 7.575], [10.174, 5.777, 6.156], [10.361, 2.81, 7.072]], "Hf": [[9.882, 0.148, 4.62], [5.321, 4.722, 1.218], [3.074, 2.44, 3.213], [7.945, 6.883, 8.43], [4.15, 8.326, 5.966], [3.647, 7.345, 10.004], [1.113, 8.41, 4.833], [0.455, 5.04, 2.961], [0.004, 5.539, 9.292], [6.956, 9.938, 6.334], [0.449, 0.047, 1.552]], "O": [[4.827, 1.666, 4.261], [1.689, 3.705, 2.053], [3.179, 4.004, 4.574], [8.567, 10.494, 7.454], [1.399, 2.583, 6.754], [0.132, 1.962, 0.862], [10.032, 1.48, 8.26], [2.102, 7.326, 6.205], [2.601, 0.705, 2.142], [6.153, 3.477, 10.582], [8.474, 3.225, 7.41], [8.778, 5.268, 9.728], [3.825, 1.725, 6.987], [0.019, 4.574, 7.341], [6.154, 4.258, 3.344], [4.09, 7.081, 7.882], [2.68, 7.65, 1.062], [2.826, 2.592, 10.232], [9.791, 1.769, 5.685], [1.772, 6.617, 9.136], [0.524, 3.766, 9.784], [5.534, 3.866, 5.887], [0.118, 6.084, 0.639], [4.779, 6.44, 5.356], [2.865, 9.937, 5.756], [8.34, 9.592, 4.814], [0.605, 4.825, 4.954], [5.205, 8.185, 2.204], [5.669, 9.236, 4.827], [0.095, 9.812, 6.007], [0.982, 6.964, 3.063], [8.077, 7.93, 10.074], [0.708, 9.969, 3.506], [7.448, 7.303, 3.822], [1.66, 10.725, 10.708], [2.061, 1.389, 4.623], [1.496, 0.292, 7.783], [6.941, 5.973, 1.245], [7.644, 1.716, 9.42], [6.948, 1.37, 1.453], [4.111, 5.7, 2.742], [5.288, 9.539, 7.423], [9.34, 4.858, 2.596], [0.015, 8.875, 1.089], [9.446, 0.646, 2.753], [4.298, 5.632, 10.599], [2.901, 4.712, 7.234], [9.806, 6.719, 7.779], [8.507, 5.619, 5.519], [7.544, 7.966, 6.747], [3.09, 8.332, 3.921], [5.083, 0.529, 10.081], [0.043, 9.33, 8.868], [3.183, 9.258, 9.141], [5.377, 8.387, 10.048], [10.204, 7.342, 5.207], [6.661, 5.374, 8.042], [9.269, 0.01, 0.292], [4.462, 2.891, 1.813], [6.668, 1.239, 6.554], [7.416, 9.41, 2.027]], "Zn": [[3.377, 0.916, 0.282], [2.716, 2.774, 8.358], [6.639, 7.972, 0.734], [2.887, 10.394, 3.777], [9.689, 1.688, 10.146], [7.369, 4.326, 6.3], [7.455, 3.895, 9.186], [4.956, 5.399, 7.137], [8.805, 5.672, 0.863], [6.067, 2.284, 2.896], [7.666, 5.459, 3.397], [9.581, 9.032, 10.289]]}}, "run_times": ["melt and quench on the learned potential PET-MAD-S 1.6 (with VASP's single points, to correct its pressure), 6 runs (99 to 102 atoms): 7,005 to 9,518 s each on 4 vCPUs (AMD EPYC).", "r²SCAN+rVV10 relaxation in VASP, 6 runs (99 to 102 atoms): 559 to 1,709 s each on 16 vCPUs (AMD EPYC, Intel Xeon).", "r²SCAN response to a field in VASP, 4 runs (99 to 102 atoms): 1,364 to 1,686 s each on 16 vCPUs (AMD EPYC).", "r²SCAN+rVV10 force constants in VASP, 4 runs (99 to 102 atoms): 823 to 1,347 s each on 16 vCPUs (AMD EPYC, Intel Xeon).", "r²SCAN+rVV10 elastic constants in VASP, 6 runs (99 to 102 atoms): 1,846 to 2,462 s each on 16 vCPUs (AMD EPYC, Intel Xeon).", "HSE06 levels in VASP, 4 runs (99 to 102 atoms): 199 to 228 s each on 16 vCPUs (AMD EPYC).", "r²SCAN optical spectrum in VASP, 4 runs (99 to 102 atoms): 517 to 890 s each on 16 vCPUs (AMD EPYC, Intel Xeon)."]}